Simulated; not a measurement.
{"what": "The passage of one W atom through monolayer 1H-MoS₂ with no defect.", "series": ["Metals through monolayer 1H-MoS₂ with no defect (the metal changes)", "W through monolayer 1H-MoS₂ with no defect, under biaxial tension (the strain changes)", "W through openings in monolayer 1H-MoS₂ (the opening changes)", "W through sheets with no defect (the sheet changes)"], "method": "Plane-wave PAW DFT in our DFT code, with a smooth cutoff about 450 eV, Gaussian smearing of 0.01 eV, a dipole correction and a search for lower electronic states at each minimum and top. Structures, and every value that names no other method, are from r²SCAN+rVV10 on Γ alone, at its own lattice constant. The values of HSE06+rVV10, rev-vdW-DF2, RPBE are single points at those structures, and not their own minima or saddles. HSE06's rVV10 has our DFT code's own fitted damping. RPBE has no dispersion. Each value under energies includes the change that r²SCAN+rVV10 gave on a Γ-centred 3×3 k-mesh. The periodic cell is neutral, with one guest, and the sheet free-standing, with no substrate, metal film or field. Energies are static, with no zero-point or thermal terms, and with collinear spin and no spin–orbit coupling.", "search": "The learned potential PET-MAD-S 1.6 proposed the structures: it dropped the atom on up to ten spots of each face (or of one, where they're alike) and put it at 16 random places in the sheet, all within 2.4 Å of the cell's middle, and relaxed 9 ways through, of which 2 had their minima relaxed in DFT. The minima and tops given here were then relaxed in r²SCAN+rVV10, with every atom free and the cell fixed, the tops by a climbing elastic band. The atom was also dropped on any of the usual sites that those lacked in r²SCAN+rVV10 itself. The path is the lowest over all those hops, which may be joined through copies by symmetry. Hops that looked far lower than the highest weren't climbed. No path was tried on which the atom stays behind in place of one of the sheet's, so a lower route may exist.", "lab_check": "The barriers are unchecked, as we found no measured one for a metal's passage through a known opening. Against related measurements, mostly on supported sheets or bulk crystals, r²SCAN+rVV10 missed two of our marks. Taking a top under the free atom's energy plus 0.3 eV as passable, it gave 4 of 5 reported outcomes (3 of them inferred with DFT's help), but not the only one that was blocked, Au at bilayer silica. For K on graphene it gave a binding 46% (0.46 eV) stronger, and a height just over 7% lower, than those on graphite, against marks of 25% and 7%. It met our marks on 6 bond lengths in graphene's holes (1.2% off on average; 4 are EXAFS fits of N-doped carbon powders) and on adatoms' sites and magnetism (5 of 6 right, but not Co's site).", "known_errors": "The search can miss a lower path or minimum. A second one, with other random starts and twice the effort, moved 5 of 58 random cases' barriers by over 0.1 eV: one down by 0.4 eV (53%), and four up by 8 to 14%. Another learned potential led DFT to a barrier over 0.1 eV lower in 2 of 27 (by 4 to 5%), and to such a deeper minimum in 1 of 28 (by 7% of its binding). Cells about twice as large moved 10 barriers by 0.05 eV on average (1.5% of their mean, but 45% of the smallest), and their binding energies by up to 7%, though the cases that depend most on the k-mesh weren't among them. In 4 cases VASP, on the same structures, differed by up to 0.02 eV in the barrier (at most 8%) and up to 0.13 eV in the binding energy (29% of that one).", "definitions": "A minimum counts if the guest has pulled none of the sheet's atoms from its place, or else only where no other was found. A landing is the lowest such one that an atom dropped from that side relaxed into, which can lie within the sheet, or at which the proposed paths stopped at over 2.1 Å from the middle on that side, if the way from there has the same top. A barrier is the path's top over that landing, so it leaves out the energy to get away again afterwards. The binding energy is the free atom's and the empty sheet's, less that of the deepest minimum that counts, which needn't lie on the path. A height is over the sheet's middle plane, as that lies about the atom. The solid metal is bcc W.", "empty_sheet": {"cell": "Mo27S54", "unstrained_lattice_constant_A": 3.172, "faces_are_alike": true, "widest_straight_channel_radius_to_the_nuclei_A": 1.83, "cell_moment_muB": {"r²SCAN+rVV10": 0.0, "HSE06+rVV10": 0.0, "rev-vdW-DF2": 0.0, "RPBE": 0.0}, "highest_filled_and_lowest_empty_level_from_the_upper_vacuum_eV": {"r²SCAN+rVV10": [-6.17, -4.39], "HSE06+rVV10": [-6.45, -4.27]}}, "free_atom_moment_muB": {"r²SCAN+rVV10": 6.0, "HSE06+rVV10": 6.0, "rev-vdW-DF2": 6.0, "RPBE": 6.0}, "outcome": "A trap lies on the path, out of which the atom has to climb about 4.0 eV in r²SCAN+rVV10, more than the barrier from above. In r²SCAN+rVV10 the cell's moment is 6 μB at the upper landing and 0 at the top, so the barrier assumes that the spin changes freely on the way.", "energies": {"barrier_from_above_eV": {"r²SCAN+rVV10": 1.58, "HSE06+rVV10": 1.1, "rev-vdW-DF2": 1.14, "RPBE": 1.59}, "binding_energy_eV": {"r²SCAN+rVV10": 3.47, "HSE06+rVV10": 3.54, "rev-vdW-DF2": 3.98, "RPBE": 2.83}, "top_over_the_free_atom_eV": {"r²SCAN+rVV10": -0.35, "HSE06+rVV10": -0.74, "rev-vdW-DF2": -1.0, "RPBE": 0.28}, "top_over_the_deepest_minimum_eV": {"r²SCAN+rVV10": 3.13, "HSE06+rVV10": 2.8, "rev-vdW-DF2": 2.98, "RPBE": 3.11}, "deepest_minimum_over_the_solid_metal_eV": {"r²SCAN+rVV10": 4.89}, "top_over_the_solid_metal_eV": {"r²SCAN+rVV10": 8.01}}, "landing_from_above": {"nearest_neighbours_A": {"S": [2.36, 2.36, 2.36], "Mo": [2.98]}, "guest_hirshfeld_moment_muB": 3.64, "guest_bader_charge_e": 0.76, "largest_move_of_a_sheet_atom_A": 0.14, "cell_moment_muB": {"r²SCAN+rVV10": 6.0, "HSE06+rVV10": 6.0, "rev-vdW-DF2": 6.0, "RPBE": 6.0}, "highest_filled_and_lowest_empty_level_from_the_upper_vacuum_eV": {"r²SCAN+rVV10": [-4.9, -4.41], "HSE06+rVV10": [-5.0, -4.28]}}, "top_of_the_path": {"nearest_neighbours_A": {"S": [2.23, 2.33, 2.47, 2.6, 2.63], "Mo": [2.43, 2.56, 2.77, 2.94]}, "guest_hirshfeld_moment_muB": 0.03, "guest_bader_charge_e": 1.12, "sheet_bonds_opened": ["Mo–S from 2.40 to 3.45 Å", "Mo–S from 2.40 to 3.77 Å", "Mo–S from 2.40 to 3.60 Å"], "sheet_bonds_made": ["Mo–S from 3.98 to 2.53 Å"], "largest_move_of_a_sheet_atom_A": 1.38, "cell_moment_muB": {"r²SCAN+rVV10": 0.0, "HSE06+rVV10": 2.0, "rev-vdW-DF2": 0.0, "RPBE": 0.0}, "highest_filled_and_lowest_empty_level_from_the_upper_vacuum_eV": {"r²SCAN+rVV10": [-5.31, -5.01], "HSE06+rVV10": [-5.76, -4.84]}, "energy_of_bending_the_sheet_alone_eV": 9.36}, "lower_minimum_with_an_atom_of_the_sheet_out_of_its_place": {"under_the_deepest_that_counts_eV": 0.89, "from_the_axis_A": 1.07, "nearest_neighbours_A": {"S": [2.13, 2.45, 2.45], "Mo": [2.6, 2.6, 3.06]}, "sheet_bonds_opened": ["Mo–S from 2.40 to 3.88 Å", "Mo–S from 2.40 to 4.35 Å", "Mo–S from 2.40 to 4.36 Å"]}, "structures": {"about": "Cartesian positions in Å, from r²SCAN+rVV10, of the guest and of 24 of the sheet's atoms about its way.", "cell": [[14.276, 8.242, 0.0], [-14.276, 8.242, 0.0], [0.0, 0.0, 17.0]], "empty": ["Mo 3.17 1.83 0.00", "Mo 0.00 1.83 0.00", "S 1.59 0.92 1.56", "S 1.59 0.92 -1.56", "S 0.00 3.66 1.56", "S 0.00 3.66 -1.56", "Mo -3.17 -3.66 0.00", "S -1.59 -4.58 1.56", "S -1.59 -4.58 -1.56", "Mo 0.00 -3.66 0.00", "S 1.59 -4.58 1.56", "S 1.59 -4.58 -1.56", "Mo -1.59 -0.92 0.00", "S 0.00 -1.83 1.56", "S 0.00 -1.83 -1.56", "Mo 3.17 -3.66 0.00", "Mo 1.59 -0.92 0.00", "S 3.17 -1.83 1.56", "S 3.17 -1.83 -1.56", "S -3.17 -1.83 1.56", "S -3.17 -1.83 -1.56", "Mo -3.17 1.83 0.00", "S -1.59 0.92 1.56", "S -1.59 0.92 -1.56"], "landing_from_above": ["W -1.59 -0.92 3.03", "Mo 3.18 1.84 -0.01", "Mo 0.02 1.84 0.02", "S 1.61 0.93 1.57", "S 1.58 0.92 -1.55", "S 0.01 3.69 1.56", "S 0.00 3.65 -1.56", "Mo -3.17 -3.68 0.01", "S -1.59 -4.61 1.57", "S -1.59 -4.58 -1.55", "Mo 0.00 -3.68 0.01", "S 1.60 -4.60 1.55", "S 1.58 -4.58 -1.56", "Mo -1.59 -0.92 0.05", "S 0.08 -1.88 1.66", "S -0.01 -1.82 -1.50", "Mo 3.17 -3.66 -0.01", "Mo 1.60 -0.91 0.01", "S 3.20 -1.84 1.56", "S 3.17 -1.82 -1.56", "S -3.25 -1.88 1.66", "S -3.16 -1.82 -1.50", "Mo -3.19 1.84 0.02", "S -1.59 1.01 1.67", "S -1.59 0.90 -1.50"], "top_of_the_path": ["W -0.18 -0.67 0.58", "Mo 3.20 1.82 -0.15", "Mo 0.08 2.03 0.02", "S 1.61 0.79 1.45", "S 1.61 1.02 -1.70", "S 0.07 3.82 1.55", "S 0.00 3.73 -1.63", "Mo -3.28 -3.71 0.18", "S -1.63 -4.60 1.66", "S -1.60 -4.44 -1.40", "Mo 0.01 -3.58 0.18", "S 1.71 -4.55 1.55", "S 1.54 -4.51 -1.50", "Mo -2.73 -0.51 0.67", "S -0.14 -2.15 2.25", "S 0.12 -1.82 -1.43", "Mo 3.30 -3.67 -0.10", "Mo 2.06 -0.96 -0.34", "S 3.36 -1.84 1.40", "S 3.48 -1.99 -1.87", "S -3.71 -2.14 1.97", "S -3.30 -1.80 -1.24", "Mo -3.10 2.02 0.11", "S -1.44 1.22 1.83", "S -1.52 0.75 -1.19"]}, "run_times": ["relaxation with r²SCAN+rVV10 in our DFT code (3 atoms): 6 s on 8 vCPUs (AMD EPYC).", "starting structures, relaxed by the learned potential PET-MAD-S 1.6 (81 atoms): 48 s on 4 vCPUs (AMD EPYC).", "r²SCAN+rVV10 relaxations in our DFT code, with searches for lower electronic states, 12 runs (81 to 82 atoms): 88 to 322 s each on 16 vCPUs (AMD EPYC).", "a search for resting places and paths, by the learned potential PET-MAD-S 1.6 (82 atoms): 1,699 s on 8 vCPUs (AMD EPYC).", "r²SCAN+rVV10 climbing elastic band in our DFT code, with a search for lower electronic states at its top, 8 runs (82 atoms): 740 to 5,292 s each on 16 vCPUs (AMD EPYC, Intel Xeon).", "single points in our DFT code, with searches for lower electronic states, by r²SCAN+rVV10, rev-vdW-DF2, RPBE, 5 runs (1 to 82 atoms): 36 to 921 s each on 16 vCPUs (AMD EPYC).", "HSE06+rVV10 single point in our DFT code, started from r²SCAN+rVV10's, with searches for lower electronic states, 5 runs (1 to 82 atoms): 16 to 76 s each on one H200.", "single points in our DFT code, with searches for lower electronic states, by r²SCAN+rVV10 (81 atoms): 223 s on 16 vCPUs (AMD EPYC).", "r²SCAN+rVV10 relaxation of the solid metal in our DFT code (1 atoms): 9 s on 8 vCPUs (AMD EPYC)."]}